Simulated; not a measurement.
{"formula": "Cs5Pb2S4", "space_group": "C2/m", "property": "electric field gradients and quadrupole couplings", "method": {"name": "r²SCAN+rVV10", "program": "dft", "known_error": "In our tests on 74 crystals, 83 quadrupole couplings of various elements lay typically 10% from the measured ones, and within 25% four times in five, though small ones can be far off."}, "notes": ["The gradients are for atoms at rest. Vzz is the tensor's principal value of largest size. A coupling is the size of eQVzz/h, for the isotope's tabulated quadrupole moment Q (Stone, IAEA, INDC(NDS)-0833, 2021). A site's number counts its element's sites in the structure's order.", "Spin–orbit coupling is left out, which can move the gradients at and beside Pb. In our tests it moved some heavy elements' by next to nothing, and Bi's in Bi₂Se₃ by over half.", "We haven't compared a gradient at Pb with measurement, so the known error doesn't cover it."], "caution": "Some of these results are doubtful; see the notes after them.", "structure": {"cell": {"a": 18.253, "b": 5.023, "c": 10.14, "beta": 114.02}, "sites": [["Cs", "2a", 0, 0, 0], ["Cs", "4i", 0.2275, 0, 0.1158], ["Cs", "4i", 0.3737, 0, 0.5918], ["Pb", "4i", 0.0652, 0, 0.6884], ["S", "4i", 0.1987, 0, 0.6529], ["S", "4i", 0.4192, 0, 0.1573]], "relaxed_in": "r²SCAN+rVV10", "starting_structure": "a calculated one from the Alexandria database"}, "values": {"sites": {"Cs1": {"Vzz_1e21_V_per_m2": 19.7, "asymmetry": 0.04, "isotope": "133Cs", "quadrupole_coupling_size_MHz": 1.63, "highest_NQR_line_MHz": 0.35}, "Cs2": {"Vzz_1e21_V_per_m2": 12.4, "asymmetry": 0.09, "isotope": "133Cs", "quadrupole_coupling_size_MHz": 1.03, "highest_NQR_line_MHz": 0.22}, "Cs3": {"Vzz_1e21_V_per_m2": -7.37, "asymmetry": 0.32, "isotope": "133Cs", "quadrupole_coupling_size_MHz": 0.611, "highest_NQR_line_MHz": 0.13}, "Pb": {"Vzz_1e21_V_per_m2": 37.9, "asymmetry": 0.34}, "S1": {"Vzz_1e21_V_per_m2": 10.7, "asymmetry": 0.12, "Vzz_axis": "towards a neighbouring Pb", "isotope": "33S", "quadrupole_coupling_size_MHz": 17.9, "highest_NQR_line_MHz": 8.98}, "S2": {"Vzz_1e21_V_per_m2": 7.72, "asymmetry": 0.79, "Vzz_axis": "along b", "isotope": "33S", "quadrupole_coupling_size_MHz": 13.0, "highest_NQR_line_MHz": 7.12}}}, "ground_state": {"method": "r²SCAN+rVV10", "program": "dft", "energy_above_hull_meV_per_atom": 77, "magnetic_order": "none"}, "notes_on_the_results": {"notes": ["By Löwdin's projections, S1's p orbital along the axis of Vzz holds 1.38 electrons, and the two across it 1.65 each on average; S2's p orbital along the axis of Vzz holds 1.42 electrons, and the two across it 1.63 each on average. These counts move charge from anions to cations, so they compare only between sites with like neighbours, and to about 0.03 electron. In our tests such counts followed large changes of a gradient, but not always those of about 10%.", "At Cs1, Cs2, Cs3 and Pb, a coarser mesh of k-points may change the gradient by up to a quarter, or by 0.04 × 10²¹ V/m² where it is small.", "The remaining notes are on the crystal's structure and ground state.", "The crystal's relaxation moved far from the starting structure."]}, "run_times": {"this_property": ["r²SCAN+rVV10 single point with electric field gradients, 2 runs (11 atoms): 8 s (200 k-points) and 16 s (525 k-points) on 16 vCPUs (AMD EPYC).", "r²SCAN+rVV10 single point (11 atoms, 200 k-points): 63 s on 16 vCPUs (Intel Xeon).", "Together these used 23 vCPU-minutes."]}}